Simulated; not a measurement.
{"formula": "Ce2Fe12P7", "space_group": "P-6", "property": "electric field gradients and quadrupole couplings", "method": {"name": "r²SCAN", "program": "dft", "known_error": "In our tests on 74 crystals, none a known magnet or with a U, 83 quadrupole couplings lay typically 10% from the measured ones, but small ones can be far off, and in four salts with nearly degenerate d orbitals Fe's Mössbauer splittings were mostly 1.6 to 3 times too large."}, "notes": ["The gradients are for atoms at rest. Vzz is the tensor's principal value of largest size. A site's number counts its element's sites in the structure's order.", "Spin–orbit coupling is left out, which can move the gradients at and beside Ce. In our tests it moved some heavy elements' by next to nothing, and Bi's in Bi₂Se₃ by over half.", "The gradients are those of the magnetic state, whose order, uneven filling of the orbitals or slight distortion can give a site a gradient or an asymmetry that the structure's symmetry forbids. Where it makes a site's atoms differ, the largest is given.", "The remaining notes are on the crystal's structure and ground state.", "r²SCAN leaves the 4f electron of trivalent Ce at the Fermi level, which can make an insulator a metal. A partly filled 4f shell has several states in r²SCAN, and a calculation can end in one that is up to 0.1 eV per atom above the lowest. r²SCAN puts the magnetic metals Cr, Fe and Co too low in energy beside many of their compounds, so one that has been made can seem unstable, most of all where that element is among its competing phases.", "r²SCAN can give a metal moments that are too large, or that the real one lacks, and can choose the wrong order."], "caution": "Some of these results are doubtful; see the notes after them.", "structure": {"cell": {"a": 8.994, "c": 3.74}, "sites": [["Ce", "1a", 0, 0, 0], ["Ce", "1d", "1/3", "2/3", 0.5], ["Fe", "3j", 0.0888, 0.3937, 0], ["Fe", "3j", 0.3893, 0.2084, 0], ["Fe", "3k", 0.0471, 0.7649, 0.5], ["Fe", "3k", 0.5517, 0.1209, 0.5], ["P", "1e", "2/3", "1/3", 0], ["P", "3j", 0.0781, 0.6425, 0], ["P", "3k", 0.2647, 0.0399, 0.5]], "relaxed_in": "r²SCAN", "starting_structure": "a calculated one from the Materials Project"}, "values": {"sites": {"Ce1": {"Vzz_1e21_V_per_m2": null}, "Ce2": {"Vzz_1e21_V_per_m2": null}, "Fe1": {"Vzz_1e21_V_per_m2": -0.94, "asymmetry": 0.19, "Vzz_axis": "at right angles to c"}, "Fe2": {"Vzz_1e21_V_per_m2": -2.22, "asymmetry": 0.17, "Vzz_axis": "at right angles to c (towards a neighbouring P)"}, "Fe3": {"Vzz_1e21_V_per_m2": 2.36, "asymmetry": 0.8, "Vzz_axis": "at right angles to c (towards a neighbouring P)"}, "Fe4": {"Vzz_1e21_V_per_m2": 6.88, "asymmetry": 0.83, "Vzz_axis": "at right angles to c"}, "P1": {"Vzz_1e21_V_per_m2": 4.51, "asymmetry": 0.0}, "P2": {"Vzz_1e21_V_per_m2": -1.92, "asymmetry": 0.07}, "P3": {"Vzz_1e21_V_per_m2": 0.88, "asymmetry": 0.11}}}, "ground_state": {"method": "r²SCAN", "program": "dft", "energy_above_hull_meV_per_atom": 38, "magnetic_order": "ferrimagnetic", "kind_of_order_is_decided_in_this_method": false}, "notes_on_the_results": {"notes": ["In 10²¹ V/m², Vzz comes out as +0.23 (asymmetry 0.00) at Ce1 and −4.25 (asymmetry 0.00) at Ce2. That isn't given as a value, since the f shell may be partly filled, and this calculation can't be relied on for which of its orbitals are filled.", "By Löwdin's projections, Fe2's d orbitals hold 6.99 electrons, and dxy + dx²−y² − (dxz + dyz)/2 − dz² is −0.02, with z along the axis of Vzz; Fe3's d orbitals hold 7.06 electrons, and dxy + dx²−y² − (dxz + dyz)/2 − dz² is +0.11, with z along the axis of Vzz; Fe4's d orbitals hold 6.79 electrons, and dxy + dx²−y² − (dxz + dyz)/2 − dz² is +0.22, with z along the axis of Vzz. These counts move charge from anions to cations, so they compare only between sites with like neighbours, and to about 0.03 electron. A positive imbalance makes Vzz more positive, but uneven p orbitals, which aren't counted, often outweigh it.", "At P1, P2 and P3, a coarser mesh of k-points may change the gradient by up to a quarter, or by 0.04 × 10²¹ V/m² where it is small.", "Where the asymmetry is near 1, Vzz's sign and axis say little.", "The remaining notes are on the crystal's structure and ground state.", "The magnetic order is undecided, since the lowest states are too close to rank with confidence."]}, "run_times": {"this_property": ["r²SCAN single point with electric field gradients, 2 runs (21 atoms, spin-polarised): 7.9 min (833 k-points) and 9.6 min (468 k-points) on 16 vCPUs (AMD EPYC).", "r²SCAN single point (21 atoms, 468 k-points, spin-polarised): 5.1 min on 16 vCPUs (AMD EPYC).", "Together these used 6.0 vCPU-hours."]}}